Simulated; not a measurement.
{"formula": "Mg5PtAg4", "space_group": "P4/mmm", "property": "optical response and colour of a metal", "method": {"name": "r²SCAN", "program": "dft", "known_error": "In our tests on 21 metals, its reflectance near 633 nm missed the measured one by 4 percentage points in the median, but by 19 to 28 in copper, TiN and AuAl₂, and in an earlier test by 38 in VN."}, "notes": ["The spectrum is that of independent particles, without local fields or spin–orbit coupling. The free electrons' damping isn't calculated, but taken as 0.1 eV. The transitions between bands are smeared by 0.1 eV, and their lifetimes, which would smooth peaks and dips, are left out.", "A reflectance is a flat surface's at normal incidence, and the colour is that of its mirror reflection in daylight. They and ε are means over polarisations. The film is free-standing and has that mean ε, and the sunlight is AM1.5G. The sphere is far smaller than the wavelength, and a value for a range is a mean over photon energy. The dip is the lowest clear local minimum from 390 to 750 nm, and its place is only rough.", "r²SCAN puts the filled d bands of Ag too high, so any transitions from them begin too low, in a true metal by some tenths of an eV.", "The lowest plasmon is taken as the first energy at which ε₁ rises through zero with an ε₂ under 2, or under 5 if that zero is sharp. The strongest peak of energy loss can lie far higher."], "values": {"unscreened_plasma_energy_of_free_electrons_eV": 7.72, "least_unscreened_plasma_energy_over_polarisations_eV": 7.3, "polarisation_of_plasmon_and_onset": "none, as they are those of the mean ε", "lowest_plasmon_eV": 7.84, "interband_onset_eV": null, "reflectance_percent": {"450 nm": 77, "550 nm": 70, "633 nm": 74, "650 nm": 75}, "permittivity_at_633_nm": {"ε1": -15, "ε2": 12}, "dip_in_reflectance": {"wavelength_nm": 560, "reflectance_percent": 70}, "interband_ε2": {"0.5 eV": 64, "0.75 eV": 28, "1 eV": 22, "1.25 eV": 13, "1.5 eV": 9.7, "2 eV": 11, "3 eV": 4.6, "5 eV": 2.8}, "plasmonic_quality_−ε1/ε2_at_633_nm": 1.2, "colour_CIELAB": {"L*": 88, "a*": 2, "b*": -4, "C*": 4}, "sunlight_absorbed_by_an_opaque_piece_percent": 18, "daylight_through_a_10_nm_film_percent": 28, "width_of_hyperbolic_range_eV": 0.0, "absorption_of_a_small_sphere_in_water_um2_per_um3": {"400 to 700 nm": 15, "700 to 1350 nm": 2.3}, "mean_interband_ε2_from_800_to_2500_nm": 23}, "structure": {"cell": {"a": 3.233, "c": 16.757}, "sites": [["Mg", "1a", 0, 0, 0], ["Mg", "2g", 0, 0, 0.2048], ["Mg", "2g", 0, 0, 0.4109], ["Pt", "1d", 0.5, 0.5, 0.5], ["Ag", "2h", 0.5, 0.5, 0.1019], ["Ag", "2h", 0.5, 0.5, 0.3073]], "relaxed_in": "r²SCAN", "starting_structure": "a calculated one from the Alexandria database"}, "ground_state": {"method": "r²SCAN", "program": "dft", "energy_above_hull_meV_per_atom": 12, "magnetic_order": "none"}, "notes_on_the_results": {"notes": ["The free electrons' plasma energy is 7.72 eV (7.9 across c and 7.3 along c). With the transitions between bands, the lowest plasmon lies at 7.84 eV, where the mean ε₁ rises through zero and ε₂, with the free electrons' part, is 1.6. By axis, the lowest plasmons are: 7.79 eV across c and 7.89 eV along c.", "Up to 8 eV, the mean ε₂ of the transitions between bands has local peaks of 13 at 2.2 eV and 3.8 at 4.4 eV. It is already over 1 at 0.3 eV, the lowest energy that is looked at, so no onset is given. A clear window, in which it stays under 1 just above the plasmon, is looked for only where the plasmon lies under 5 eV.", "At 633 nm, depending on the polarisation, it reflects 72% across c and 78% along c, a contrast of 6 points.", "Between 0.5 and 5 eV, a small sphere of it in water absorbs with its most prominent peak at 4.80 eV, where its cross-section for each volume is 151 μm² per μm³ and ε is −2.6 + 3.0i for the polarisation that absorbs most. The sphere's plasmon needs ε₁ near −3.5 and a small ε₂.", "From 7.80 eV to 7.89 eV, ε₁ is negative for one polarisation and positive for another. But to count as hyperbolic it has to be larger in size than ε₂ in both, and no such range is 0.05 eV wide. Within that stretch it comes nearest at 7.86 eV, where ε is 0.03 + 1.7i across c and −0.02 + 1.5i along c."]}, "run_times": {"this_property": ["r²SCAN single point with independent-particle optics (10 atoms, 507 k-points, 132 bands, k·p interpolation between the k-points): 1.9 min on 4 vCPUs (AMD EPYC)."]}}